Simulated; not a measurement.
{"formula": "MnAu4Al2", "space_group": "I4/mmm", "property": "magnetocrystalline anisotropy and orbital moments", "method": {"name": "r²SCAN with spin–orbit coupling, in the projected form, by second variation, summed by tetrahedra", "program": "dft", "known_error": "On 20 ferromagnetic metals in our tests, given their measured structures and orders, it had the measured easy direction for 16 and the anisotropy constant within a factor of two for 10, but another order can reverse its sign. r²SCAN has no unique form for spins that can tilt. On 60 random magnets with small cells, in the DFT code but with smearing, older PAW data and coarser k-meshes, the spin–orbit part in its multicollinear form, which we trust less, differed from the projected form's by a median of 21%, and had the other sign for 6. In the projected form, second variation came within 10% of self-consistent runs for 56 of the 58 of those that had both."}, "notes": ["In the calculated order, spins are opposed in all of the Mn–Mn pairs at 5.41 Å and in none at 6.20 Å. The real crystal's pattern can be another.", "With so heavy an element, second variation can be a third off a self-consistent result.", "The anisotropy is for 0 K, and includes the dipolar energy. We haven't tested the orbital moments against measurements.", "The remaining notes are on the crystal's structure and ground state.", "r²SCAN can give a metal moments that are too large, or that the real one lacks, and can choose the wrong order."], "values": {"anisotropy_constant_MJ_per_m3": -2.42, "anisotropy_energy_meV_per_magnetic_atom": -1.8, "easy_plane_at_right_angles_to": "c", "direction_is_clear_of_the_k_point_error": true, "orbital_moments_μB": {"spins along c": {"Mn": -0.005}, "spins along [110]": {"Mn": -0.01}}}, "structure": {"cell": {"a": 6.269, "c": 6.197}, "sites": [["Mn", "2a", 0, 0, 0], ["Au", "8f", 0.25, 0.25, 0.25], ["Al", "4c", 0, 0.5, 0]], "relaxed_in": "r²SCAN", "starting_structure": "a calculated one from the Alexandria database"}, "ground_state": {"method": "r²SCAN", "program": "dft", "energy_above_hull_meV_per_atom": 51, "magnetic_order": "antiferromagnetic"}, "notes_on_the_results": {"notes": ["Spin–orbit coupling is added to the collinear state by second variation. In r²SCAN the spin moments within atomic spheres are Mn ±4.07 μB.", "The spins lie in the plane at right angles to c. Along c they cost 1.84 meV per magnetic atom more, so K = −2.42 MJ/m³, to within about 0.06 from the k-points and how they are summed.", "In meV per magnetic atom, the energy along [110] less that along c is made of −1.86 from spin–orbit coupling in second variation with smearing, +0.01 from removing the smearing and +0.00 from the dipolar fields between the atoms (without a sample's shape). Half the change in each element's spin–orbit energy is Mn +0.01, Au −1.96, Al +0.01. That splits what two elements cause together equally between them, and would add up to the first part if second order were exact.", "Orbital moments are means over a site's atoms, projected on orthogonalised (Löwdin) atomic orbitals, in second variation, and positive where parallel to the atom's spin.", "The dipolar part is summed over the spin density of the run without spin–orbit coupling. It leaves out each atom's field on itself, taking an atom to be all the points that lie nearest to it.", "In its projected form, r²SCAN sees the spin density only along the direction that is being tested, so a tilt of the spins away from that direction has no exchange field.", "The finest k-mesh has 6,750 points. The directions' energies are summed on it by tetrahedra, which have no smearing but converge more slowly with the k-mesh. The density, the spin and orbital moments and the elements' shares have a Gaussian smearing of 0.1 eV. The PAW data and the cutoff, of 528 eV, are the defaults of the DFT code."]}, "run_times": {"this_property": ["r²SCAN single point (14 atoms, 250 k-points, spin-polarised): 15 s on 8 vCPUs (Intel Xeon).", "NumPy and SciPy, dipolar sum over the spin density: 6 s on 8 vCPUs (Intel Xeon).", "r²SCAN single point with force-theorem magnetic anisotropy, continued from the converged state, 2 runs (14 atoms, 250 k-points, spin-polarised): 2.3 min (2,000-point k-mesh for the non-self-consistent bands) and 5.0 min (6,750-point k-mesh for the non-self-consistent bands) on 8 vCPUs (Intel Xeon).", "Together these used 61 vCPU-minutes."]}}